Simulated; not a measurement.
{"formula": "LaSeS", "space_group": "I4/mmm", "property": "orbital make-up of the electronic states", "method": {"name": "r²SCAN, with Löwdin's projections of the states", "program": "our DFT code", "known_error": "In our tests on 61 crystals, our DFT code and VASP agreed within 0.05 eV on a centre and 1 point on a share nine times in ten, but another choice of orbitals often changes a share by 10 to 60% of itself, and typically moves a centre by 0.1 eV, or by 0.3 for an early metal's d and 0.7 for a metal's p."}, "notes": ["Our DFT code projects the states on free atoms' orbitals, made orthogonal by Löwdin's method, and our own script averages over energy, so counts and shares are approximate.", "A shell's centre is the mean energy of the middle 80% of its filled states, over all its element's atoms, and its marks are the means around their 10% and 90% points. Its count includes its share of the bonds, so a formally empty shell has one too.", "Energies are from the Fermi level, and states are counted down to −12 eV, or −17 for La 5d, Se 4p and S 3p. A shell may have gaps between its marks, so its centre is a mean and needn't be a level. Weight in a distant band can pull a mark far out, and the centre too.", "Densities of states are of both spins, and are converged to about 5%, except beside narrow peaks and in dips. Those at the Fermi level are averaged over about 0.1 eV, so beside a steep edge they take in its tail.", "The rest of the states lies in shells that aren't named, such as most elements' outer s, or in no orbital, as between the atoms. Most metals' empty p shells aren't projected on, so their neighbours' counts and shares take in part of that weight.", "The d shell of La is wide enough to take in part of the neighbours' states, so its weight in the filled states and at the Fermi level can be too high.", "The f shell of La is empty in the free atom, so its count is mixed in from other states, and its weight in the filled states and at the Fermi level depends much on the projection.", "These states are calculated without spin–orbit coupling, which would split Se 4p."], "caution": "The crystal's structure or ground state is in some doubt; see the notes after the results.", "values": {"filled_shells": {"La 5d": {"electrons_per_atom": 1.7, "centre_eV": null, "lower_mark_eV": null, "upper_mark_eV": -2.6}, "La 4f": {"electrons_per_atom": 0.2, "centre_eV": -2.66, "lower_mark_eV": -4.0, "upper_mark_eV": -1.1}, "Se 4p": {"electrons_per_atom": 4.2, "centre_eV": -3.57, "lower_mark_eV": -5.6, "upper_mark_eV": -1.2}, "S 3p": {"electrons_per_atom": 4.6, "centre_eV": -3.26, "lower_mark_eV": -4.4, "upper_mark_eV": -2.2}}, "states_at_the_fermi_level_per_eV_per_atom": 0.17, "mean_states_per_eV_per_atom_in_ranges_from_the_fermi_level": {"−1.5 to 0 eV": 0.15, "−0.3 to 0 eV": 0.15, "0 to 0.3 eV": 0.17, "0 to 1.5 eV": 0.3}, "shares_at_the_fermi_level_percent": {"Se 4p": 67, "La 5d": 19, "La 4f": 6, "S 3p": 3, "the rest": 6}, "states_at_the_fermi_level_per_eV_per_atom_of_its_element": {"La 5d": 0.095, "La 4f": 0.03, "Se 4p": 0.33, "S 3p": 0.013}}, "structure": {"cell": {"a": 4.141, "c": 16.948}, "sites": [["La", "4e", 0, 0, 0.1429], ["Se", "4c", 0, 0.5, 0], ["S", "4e", 0, 0, 0.316]], "relaxed_in": "r²SCAN", "starting_structure": "a calculated one from the Alexandria database"}, "ground_state": {"method": "r²SCAN", "program": "our DFT code", "energy_above_hull_meV_per_atom": 49, "magnetic_order": "none"}, "notes_on_the_results": {"notes": ["Part of La 5d lies far down, among the s bands, which pull its lower mark down to −12.8 eV, and can pull its centre too, which comes out at −4.60 eV, so neither is given as a value.", "Within 1.5 eV of the Fermi level the density of states, per eV and atom and averaged over about 0.1 eV, is highest (0.57) at the upper end of that range. Within 1.5 eV of the Fermi level it is lowest (0.13) at −0.60 eV.", "The remaining notes are on the crystal's structure and ground state.", "The crystal lies 49 meV per atom above another structure of this formula, one from the Materials Project in space group P2_1/c."]}, "run_times": {"this_property": ["Our DFT code, r²SCAN single point with density of states (6 atoms, 9×9×9 k-mesh, 16×16×16 k-mesh for the density of states): 12 s on 16 vCPUs (AMD EPYC)."]}}